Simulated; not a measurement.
{"formula": "NaZnP", "space_group": "P4/nmm", "property": "electronic permittivity and Born charges", "method": {"name": "HSE06 perturbation theory, with the ions held, on the structure from r²SCAN", "program": "dft", "known_error": "In our tests of HSE06 on 19 crystals without moments, the electronic permittivity was typically 2% from the measured one, and at worst 35% too low."}, "notes": ["The indices and the reflectance, at normal incidence, hold well below the gap and above the vibrations, and the polarisability is by Clausius and Mossotti's relation. A single permittivity is a mean over directions, and the single index and the reflectance follow from the mean electronic permittivity. The principal indices are listed lowest first, and the birefringence is their spread.", "Tensors have x along a and y in the plane of a and b, and a Born tensor is that of the atom at its site's listed position, with a row for each direction of the field.", "The structure's stability wasn't tested in HSE06.", "The remaining notes are on the crystal's structure and ground state.", "A real form can lie above another if it is made at high pressure or temperature. DFT can also misrank two forms, as r²SCAN puts rutile above anatase, and hcp Co above bcc.", "The gap in r²SCAN is typically 20 to 30% too narrow, by our tests."], "caution": "Some of these results are doubtful; see the notes after them.", "structure": {"origin_choice": 2, "cell": {"a": 4.03, "c": 6.864}, "sites": [["Na", "2c", 0.25, 0.25, 0.3552], ["Zn", "2a", 0.75, 0.25, 0], ["P", "2c", 0.25, 0.25, 0.7886]], "relaxed_in": "r²SCAN", "starting_structure": "a calculated one from the Materials Project"}, "values": {"electronic_permittivity": 7.57, "refractive_index": 2.75, "principal_refractive_indices": [2.474, 2.879, 2.879], "birefringence": 0.404, "reflectance_below_the_gap": 0.218, "electronic_polarisability_Å3_per_formula_unit": 9.14, "electronic_permittivity_tensor": [[8.29, 0, 0], [0, 8.29, 0], [0, 0, 6.12]], "born_charges_e": [{"site": "Na", "mean": 1.22, "tensor": [[1.12, 0, 0], [0, 1.12, 0], [0, 0, 1.43]]}, {"site": "Zn", "mean": 1.62, "tensor": [[2.11, 0, 0], [0, 2.11, 0], [0, 0, 0.65]]}, {"site": "P", "mean": -2.85, "tensor": [[-3.23, 0, 0], [0, -3.23, 0], [0, 0, -2.08]]}]}, "ground_state": {"method": "r²SCAN", "program": "dft", "energy_above_hull_meV_per_atom": 21, "magnetic_order": "none"}, "notes_on_the_results": {"notes": ["Where the gap without exact exchange is narrow or closed, as it is here, HSE06's electronic permittivity can be far off.", "The remaining notes are on the crystal's structure and ground state.", "The crystal lies 21 meV per atom above another structure of this formula, one built by analogy with a form of KZnP, in space group P6_3/mmc."]}, "run_times": {"this_property": ["HSE06 single point (6 atoms, 64 k-points): 9 s on 16 vCPUs (Intel Xeon).", "HSE06 DFPT permittivity and Born charges with their ground state (6 atoms, 64 k-points, 768-point k-mesh for the field's response in a reduced basis, 3×3×3 k-mesh for the exact exchange in that response): 8.3 min on 32 vCPUs (Intel Xeon).", "Together these used 4.4 vCPU-hours."]}}